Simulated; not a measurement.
{"formula": "Y2TiVO6", "space_group": "P2_1/c", "property": "surface energy and band edges", "of": {"face": "(0 0 1)", "terminations": ["2 O, with TiV at 0.46 Å beneath it as cut", "Y2O2, with 2 O at 1.46 Å beneath it as cut"]}, "method": {"name": "r²SCAN+U (U = 1.4 eV on Ti and 1 eV on V) on a slab", "program": "dft"}, "notes": ["The cut breaks 20.0 Y–O (2.28 to 2.76 Å), 3.3 Ti–O (1.97 Å) and 3.3 V–O (2.10 Å) bonds per nm², for the two new faces together.", "The slab's two sides differ, so its energy and stress are their means, and any pair of numbers is in the order of the terminations.", "With a U, the d or f electrons at a face may have several states, and no other was sought.", "The slab is bare and stoichiometric. A learned potential (PET-OMat) chose its cut.", "The remaining notes are on the crystal's structure and ground state.", "In our tests on oxides, the gap in r²SCAN with a U missed measured ones by 0.5 eV on average, and was about as often too wide as too narrow.", "r²SCAN+U can choose the wrong magnetic order, or give one to a crystal that really has none."], "caution": "Some of these results are doubtful; see the notes after them.", "structure": {"cell": {"a": 5.305, "b": 5.648, "c": 9.263, "beta": 124.21}, "sites": [["Y", "4e", 0.2714, 0.0692, 0.7518], ["Ti", "2a", 0, 0, 0], ["V", "2d", 0.5, 0, 0.5], ["O", "4e", 0.1234, 0.0469, 0.242], ["O", "4e", 0.2444, 0.7062, 0.0635], ["O", "4e", 0.3565, 0.1858, 0.0556]], "relaxed_in": "r²SCAN+U (U = 1.4 eV on Ti and 1 eV on V)", "starting_structure": "a calculated one from the Alexandria database", "slab": {"atoms": 60, "thickness_A": 23.0, "surface_cell": {"a": 5.3, "b": 5.65, "gamma": 90.0}}}, "values": {"mean_surface_energy_J_per_m2": null, "ionisation_energy_eV": null, "electron_affinity_eV": null}, "ground_state": {"method": "r²SCAN+U", "program": "dft", "energy_above_hull_meV_per_atom": 0, "magnetic_order": "antiferromagnetic"}, "notes_on_the_results": {"notes": ["As cut, the slab has an electric field inside, from a polar cut or from charge that passes between its sides, and it wasn't relaxed. Another termination of this face needn't have one. Such a field tilts a slab's levels, and makes its energy depend on its thickness. So its figures are unreliable, and none is given as a value.", "The remaining notes are on the crystal's structure and ground state.", "The lowest calculated mixture of competing phases rests on the fitted energy of V, with which that metal's compounds are usually off by 0.1 eV for each of its atoms, and seldom by over 0.3. Alloys and other metal-rich compounds of V are left out in r²SCAN+U, and one of them might lower the mixture."], "on_the_method": {"known_error": "None applies, since it gives no value."}}, "run_times": {"this_property": ["The learned potential PET-OMat, first guess at the structure, which DFT may not use (20 atoms): 12 s on 4 vCPUs (Intel Xeon).", "The learned potential PET-OMat, screening and relaxations of candidate slabs, 4 runs: from 63 s (at most 96 atoms, 1 face) to 5.5 min (at most 96 atoms, 14 faces) on 16 vCPUs, summing to 10 min.", "r²SCAN+U relaxation in a fixed cell, 6 runs (spin-polarised, cell with vacuum): from 96 s (80 atoms, 9 k-points, 6 steps) to 6.3 min (120 atoms, 9 k-points, 6 steps) on 16 vCPUs, summing to 25 min.", "r²SCAN+U single point, 15 runs (spin-polarised): from 33 s (20 atoms, 144 k-points) to 16 min (60 atoms, 110 k-points, cell with vacuum) on 16 vCPUs, summing to 52 min.", "r²SCAN+U single point with band energies, 5 runs (spin-polarised): from 11 s (20 atoms, 36 k-points, bands at 1 k-point) to 11 min (120 atoms, 12 k-points, bands at 17 k-points, cell with vacuum) on 16 vCPUs (Intel Xeon), summing to 25 min.", "HSE06 single point with band energies (20 atoms, 36 k-points, bands at 5 k-points, spin-polarised): 2.0 min on 16 vCPUs (Intel Xeon).", "HSE06 single point, 3 runs (spin-polarised, cell with vacuum): from 5.0 min (40 atoms, 12 k-points) to 25 min (80 atoms, 6 k-points) on 16 vCPUs (Intel Xeon), summing to 37 min.", "Together these used 40 vCPU-hours.", "These runs were for 4 cuts of its faces together."]}}